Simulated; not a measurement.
{"formula": "Sc6CuIn2", "space_group": "P-62m", "property": "magnetic ground state among collinear orders", "method": {"name": "r²SCAN", "program": "dft", "known_error": "On metals with no moment on V to Ni or in an f shell in our tests, it told rightly whether a magnet has a net moment or is an antiferromagnet in 4 of 7, gave moments to 7 of 18 that have no magnetic order, and made weak magnets' moments several times too large. Its competing phases and elements may have used any of our builds. Put on one zero, their energies agreed within 0.13 meV per atom in nine of ten, but about one magnetic run in fifty ended in another state."}, "notes": ["The moments are spins alone, and a site's is that within a sphere whose radius is about 0.4 of its atom's shortest bond.", "A label such as Sc1 counts that element's sites, in the structure's order.", "The polarisation is averaged over about 0.1 eV.", "r²SCAN can give a metal moments that are too large, or that the real one lacks, and can choose the wrong order."], "caution": "Some of these results are doubtful; see the notes after them.", "values": {"magnetic_order": "ferromagnetic", "kind_of_order_is_decided_in_this_method": true, "net_moment_μB_per_formula_unit": 3.99, "magnetisation_T": 0.23, "site_moments_μB": {"Sc1": 0.43, "Sc2": 0.28, "In": -0.06}, "spin_polarisation_at_fermi_level_percent": 64, "list_of_orders": [{"order": "parallel spins", "energy_meV_per_magnetic_atom": 0}, {"order": "spins opposed in none of the Sc1–Sc2 pairs at 3.42 Å and 2/3 of the Sc2–Sc2 pairs at 5.42 Å (0.3 μB on only 2/3 of the Sc)", "energy_meV_per_magnetic_atom": 24}, {"order": "spins opposed in all of the Sc1–Sc2 pairs at 3.42 Å and 2/3 of the Sc2–Sc2 pairs at 5.42 Å (0.2 μB on only 2/3 of the Sc)", "energy_meV_per_magnetic_atom": 39}]}, "structure": {"cell": {"a": 8.145, "c": 3.518}, "sites": [["Sc", "3f", 0.3943, 0, 0], ["Sc", "3g", 0.7537, 0, 0.5], ["Cu", "1a", 0, 0, 0], ["In", "2d", "1/3", "2/3", 0.5]], "relaxed_in": "r²SCAN", "starting_structure": "a calculated one from the Alexandria database"}, "ground_state": {"method": "r²SCAN", "program": "dft", "energy_above_hull_meV_per_atom": 20}, "notes_on_the_results": {"notes": ["By their coarse meshes of k-points, the list's energies can be several meV off.", "This is the lowest state found from ten collinear starts. The list's distances and energies, per Sc, are from rougher runs with fewer k-points, on the structure relaxed from parallel spins. With the two compared states relaxed and with the full k-points, the best other state lies 25 meV per Sc higher. The list leaves out the state without moments, which lies at +58."]}}